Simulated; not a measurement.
{"formula": "Mn8Co2C", "space_group": "Pmmm", "property": "magnetic ground state among collinear orders", "method": {"name": "r²SCAN", "program": "dft", "known_error": "On metals of V to Ni other than oxides and halides in our tests, it told rightly whether a magnet has a net moment or is an antiferromagnet in 82 of 96, made strong magnets' net moments 14% too large on average, and gave moments to 13 of 22 that have no magnetic order. Its competing phases and elements may have used any of our builds. Put on one zero, their energies agreed within 0.13 meV per atom in nine of ten, but about one magnetic run in fifty ended in another state."}, "notes": ["The moments are spins alone, and a site's is that within a sphere whose radius is about 0.4 of its atom's shortest bond.", "A label such as Mn2 counts that element's sites, in the structure's order.", "r²SCAN puts the magnetic metals Cr, Fe and Co too low in energy beside many of their compounds, so one that has been made can seem unstable, most of all where that element is among its competing phases.", "Plain r²SCAN's moments in the antiferromagnetic metals that we tested were about right where the measured ones are large, but 1 to 2 μB too high where those are about 2 μB or less. Plain r²SCAN also gives moments, small or large, to many metals that have no magnetic order.", "r²SCAN's large moments on Mn made several metals' volumes over 5% too large in our tests."], "caution": "Some of these results are doubtful; see the notes after them.", "values": {"magnetic_order": "antiferromagnetic", "kind_of_order_is_decided_in_this_method": true, "net_moment_μB_per_formula_unit": 0.0, "site_moments_μB": {"Mn2": [3.47, -3.47], "Mn1": [3.41, -3.41], "Mn4": [3.39, -3.39], "Mn5": [3.58, -3.58], "Mn3": [2.42, -2.42], "Co": [1.61, -1.61]}, "list_of_orders": [{"order": "the ground state's order (spins opposed in all of the Mn5–Mn5 pairs at 2.53 Å, none of the Co–Mn3 pairs at 2.53 Å, none of the Co–Mn1 pairs at 2.55 Å and all of the Mn1–Mn2 pairs at 2.55 Å)", "energy_meV_per_magnetic_atom": -188}, {"order": "spins opposed in all of the Mn5–Mn5 pairs at 2.53 Å, all of the Co–Mn3 pairs at 2.53 Å, none of the Co–Mn1 pairs at 2.55 Å and all of the Mn1–Mn2 pairs at 2.55 Å", "energy_meV_per_magnetic_atom": -149}, {"order": "spins opposed in none of the Mn5–Mn5 pairs at 2.53 Å, all of the Co–Mn3 pairs at 2.53 Å, none of the Co–Mn1 pairs at 2.55 Å and all of the Mn1–Mn2 pairs at 2.55 Å", "energy_meV_per_magnetic_atom": -109}, {"order": "parallel spins", "energy_meV_per_magnetic_atom": 0}]}, "structure": {"cell": {"a": 3.072, "b": 4.082, "c": 10.707}, "sites": [["Mn", "1a", 0, 0, 0], ["Mn", "1f", 0.5, 0.5, 0], ["Mn", "2q", 0, 0, 0.3777], ["Mn", "2r", 0, 0.5, 0.1914], ["Mn", "2t", 0.5, 0.5, 0.3818], ["Co", "2s", 0.5, 0, 0.1897], ["C", "1d", 0.5, 0, 0.5]], "relaxed_in": "r²SCAN", "starting_structure": "a calculated one from the Alexandria database"}, "ground_state": {"method": "r²SCAN", "program": "dft", "energy_above_hull_meV_per_atom": 158}, "notes_on_the_results": {"notes": ["By their coarse meshes of k-points, the list's energies can be several meV off.", "The crystal's relaxation began in space group P4/mmm with 11 atoms in the primitive cell, and didn't keep that symmetry.", "Spins are opposed in all of the Mn5–Mn5 pairs at 2.53 Å and in none of the Co–Mn3 pairs at 2.53 Å.", "This is the lowest state found from 119 collinear starts. The list's distances and energies, per Mn or Co atom, are from rougher runs with fewer k-points, on one structure close to the final one. With the two compared states relaxed and with the full k-points, this state lies 133 meV per Mn or Co atom below the state that parallel spins led to. Some spins of a parallel start turned over by themselves, so there is no relaxed parallel state to compare with. The comparison of the orders leaves out another run of the search, which is ferrimagnetic, with a net 9.6 μB per formula unit, and lies 5.7 meV per Mn or Co atom above this state, though it may have another k-mesh. In the list, the lowest state with parallel spins has a net 30.1 μB per formula unit, and the compared run has 7.2. The list leaves out further states, from −76 up."]}}